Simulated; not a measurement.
{"formula": "NaAg2IrBr8", "space_group": "P-1", "property": "Bader charges", "method": {"name": "r²SCAN+rVV10, with Bader's analysis of the density", "program": "our DFT code", "known_error": "In our tests on over 100 crystals, our DFT code's and VASP's mean charges of an element differed by 0.01 e in the median, and by about 0.3 e at most, in perchlorates, where our DFT code's match a calculation with all the electrons."}, "notes": ["Sites are numbered by element in the order of the structure's list, and are given only where an element's atoms differ by 0.05 e or more.", "A Bader charge is not an oxidation state: in a salt it's usually smaller, and in an alloy it also counts how the atoms share the space.", "Our own script averages the atoms' charges, and gives any maximum of the density on a bond between two like atoms of a non-metal or metalloid to those atoms.", "Electrons between the atoms, as in an electride, count as an atom's unless the density has a maximum there.", "The values leave out spin–orbit coupling.", "The remaining notes are on the crystal's structure and ground state.", "Without a U, r²SCAN+rVV10 can turn an insulating oxide or halide with moments into a metal.", "r²SCAN+rVV10 can give a metal moments that are too large, or that the real one lacks, and can choose the wrong order."], "values": {"mean_charges_e": {"Na": 0.87, "Ag": 0.62, "Ir": 0.73, "Br": -0.35}, "charges_of_unlike_sites_e": {"Br1": -0.34, "Br2": -0.26, "Br3": -0.35, "Br4": -0.48}, "mean_basin_volumes_Å3": {"Na": 9.4, "Ag": 18.4, "Ir": 16.1, "Br": 32.3}}, "structure": {"cell": {"a": 6.256, "b": 6.681, "c": 8.114, "alpha": 92.1, "beta": 93.7, "gamma": 108.46}, "sites": [["Na", "1a", 0, 0, 0], ["Ag", "2i", 0.0017, 0.5131, 0.2426], ["Ir", "1b", 0, 0, 0.5], ["Br", "2i", 0.2337, 0.2367, 0.3052], ["Br", "2i", 0.2426, 0.7709, 0.4875], ["Br", "2i", 0.252, 0.2249, 0.7342], ["Br", "2i", 0.2773, 0.7248, 0.9855]], "relaxed_in": "r²SCAN+rVV10", "starting_structure": "a calculated one from the Alexandria database"}, "ground_state": {"method": "r²SCAN+rVV10", "program": "our DFT code", "energy_above_hull_meV_per_atom": 13, "magnetic_order": "antiferromagnetic"}, "notes_on_the_results": {"notes": ["The remaining notes are on the crystal's structure and ground state.", "Spin–orbit coupling takes the ground state's density of states at the Fermi level from 0.23 to 0.36 per eV per atom."]}, "run_times": {"this_property": ["Our DFT code, r²SCAN+rVV10 single point with Bader charges (24 atoms, 144 k-points, spin-polarised): 2.1 min on 16 vCPUs (Intel Xeon)."]}}